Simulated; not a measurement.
{"formula": "C7H9CuNO7P2", "space_group": "P-1", "property": "Bader charges", "method": {"name": "r²SCAN+rVV10, with Bader's analysis of the density", "program": "our DFT code", "known_error": "In our tests on over 100 crystals, our DFT code's and VASP's mean charges of an element differed by 0.01 e in the median, and by about 0.3 e at most, in perchlorates, where our DFT code's match a calculation with all the electrons."}, "notes": ["Sites are numbered by element in the order of the structure's list, and are given only where an element's atoms differ by 0.05 e or more.", "A Bader charge is not an oxidation state: in a salt it's usually smaller, and in an alloy it also counts how the atoms share the space.", "Our own script averages the atoms' charges, and gives any maximum of the density on a bond between two like atoms of a non-metal or metalloid to those atoms.", "The remaining notes are on the crystal's structure and ground state.", "r²SCAN binds monovalent Cu in oxides too weakly against divalent Cu and the metal, by about 0.1 eV for each Cu atom in our test against measurement. So it makes Cu₂O unstable against CuO and Cu, though the real one is stable.", "Without a U, the gap in r²SCAN+rVV10 of a compound with moments on an open d shell can be several times too narrow.", "r²SCAN+rVV10 can choose the wrong magnetic order, or give one to a crystal that really has none."], "caution": "The crystal's structure or ground state is in some doubt; see the notes after the results.", "values": {"mean_charges_e": {"N": -1.35, "H": 0.29, "Cu": 1.23, "C": 0.05, "P": 3.6, "O": -1.43}, "charges_of_unlike_sites_e": {"H1": 0.52, "H2": 0.13, "H3": 0.07, "H4": 0.63, "H5": 0.18, "H6": 0.08, "H7": 0.2, "H8": 0.62, "H9": 0.15, "C1": 0.0, "C2": 0.45, "C3": 0.01, "C4": 0.45, "C5": 0.01, "C6": 0.03, "C7": -0.63, "O1": -1.48, "O2": -1.47, "O3": -1.17, "O4": -1.46, "O5": -1.48, "O6": -1.52, "O7": -1.41}, "mean_basin_volumes_Å3": {"N": 13.4, "H": 4.0, "Cu": 9.4, "C": 9.6, "P": 3.5, "O": 15.7}}, "structure": {"cell": {"a": 5.36, "b": 9.699, "c": 10.448, "alpha": 108.72, "beta": 100.15, "gamma": 101.27}, "sites": [["N", "2i", 0.0576, 0.1523, 0.2098], ["H", "2i", -0.0061, 0.9451, 0.7706], ["H", "2i", 0.0842, 0.5164, 0.7159], ["H", "2i", 0.0778, 0.602, 0.1394], ["H", "2i", 0.1332, 0.2406, 0.7713], ["H", "2i", 0.1991, 0.7641, 0.681], ["H", "2i", 0.2852, 0.5355, 0.0343], ["H", "2i", 0.3137, 0.0719, 0.0966], ["H", "2i", 0.2825, 0.4194, 0.4794], ["H", "2i", 0.4513, 0.3095, 0.0535], ["Cu", "2i", 0.2392, 0.9357, 0.4908], ["C", "2i", 0.0116, 0.3966, 0.2435], ["C", "2i", 0.0566, 0.7381, 0.7372], ["C", "2i", 0.1969, 0.4184, 0.1678], ["C", "2i", 0.2367, 0.1683, 0.1367], ["C", "2i", 0.2529, 0.5612, 0.1388], ["C", "2i", 0.3105, 0.3018, 0.1151], ["C", "2i", 0.4929, 0.6929, 0.2347], ["P", "2i", 0.4168, 0.8682, 0.2196], ["P", "2i", 0.4315, 0.2749, 0.5795], ["O", "2i", 0.1872, 0.1407, 0.5073], ["O", "2i", 0.1865, 0.8861, 0.291], ["O", "2i", 0.2823, 0.3322, 0.8143], ["O", "2i", 0.3321, 1.0038, 0.6919], ["O", "2i", 0.3316, 0.7436, 0.4783], ["O", "2i", 0.3451, 0.849, 0.0696], ["O", "2i", 0.3578, 0.4239, 0.5727]], "relaxed_in": "r²SCAN+rVV10", "starting_structure": "a measured one from the Crystallography Open Database"}, "ground_state": {"method": "r²SCAN+rVV10", "program": "our DFT code", "energy_above_hull_meV_per_atom": 208, "magnetic_order": "antiferromagnetic"}, "notes_on_the_results": {"notes": ["The remaining notes are on the crystal's structure and ground state.", "The crystal's relaxation moved far from the starting structure.", "Its cell's c ends 6% longer than in the measured structure from which it began, which is beyond the usual error."]}, "run_times": {"this_property": ["Our DFT code, r²SCAN+rVV10 single point with Bader charges (54 atoms, 96 k-points, spin-polarised): 3.0 min on 16 vCPUs (AMD EPYC)."]}}